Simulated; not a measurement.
{"formula": "YBr", "space_group": "R-3m", "property": "effective masses", "method": {"name": "r²SCAN+rVV10 without spin–orbit coupling or phonons, as the bare bands' conductivity masses, averaged over each edge's carriers at 300 K", "program": "The DFT code and BoltzTraP2 26.3.1"}, "notes": ["A carrier's mass is the harmonic mean over directions.", "The distance to the next band is the least at one k-point, among the states within 0.1 eV of the edge.", "The moments are held in their order, which a real crystal may have lost at 300 K. Another order, even of nearly the same energy, can halve or double a heavy mass.", "Coordinates of k are in the reciprocal axes of the conventional cell.", "The remaining notes are on the crystal's structure and ground state.", "r²SCAN+rVV10 can choose the wrong magnetic order, or give one to a crystal that really has none."], "caution": "Some of these results are doubtful; see the notes after them.", "values": {"electron_mass_mₑ": 4.0, "electron_masses_by_direction_mₑ": {"in the ab plane": 3.3, "along c": 7.1}, "electron_density_of_states_mass_mₑ": 6.8, "effective_density_of_conduction_states_at_300_K_per_cm3": 4.5e+20, "conduction_bottom_at": "zone-boundary point k = (0.5, 0, 0.5)", "distance_to_the_next_conduction_band_of_its_spin_eV": 0.58, "hole_mass_mₑ": 1.9, "hole_masses_by_direction_mₑ": {"in the ab plane": 4.2, "along c": 0.94}, "hole_density_of_states_mass_mₑ": 2.3, "effective_density_of_valence_states_at_300_K_per_cm3": 9e+19, "valence_top_at": "Γ", "distance_to_the_next_valence_band_of_its_spin_eV": 1.92}, "structure": {"cell": {"a": 3.778, "c": 29.42}, "sites": [["Y", "6c", 0, 0, 0.2138], ["Br", "6c", 0, 0, 0.3881]], "relaxed_in": "r²SCAN+rVV10", "starting_structure": "a calculated one, made by putting other elements into a structure from the Materials Project or the Crystallography Open Database and relaxing it with the learned potential PET-OMat"}, "ground_state": {"method": "r²SCAN+rVV10", "program": "dft", "energy_above_hull_meV_per_atom": 4, "magnetic_order": "antiferromagnetic"}, "notes_on_the_results": {"notes": ["The remaining notes are on the crystal's structure and ground state.", "Where a spin is spread over several atoms, as here, the gap in r²SCAN+rVV10 was typically about half of HSE06's in our tests."], "on_the_method": {"known_error": "We have no test on magnets or on bands as narrow as its electrons', whose masses depend strongly on the functional, and whose real carriers often hop as small polarons."}}, "run_times": {"this_property": ["r²SCAN+rVV10 single point with band energies, 2 runs (4 atoms, 432 k-points, spin-polarised): 7 s (bands at 36 k-points) and 8 s (bands at 60 k-points) on 4 vCPUs (AMD EPYC).", "r²SCAN+rVV10 single point with band energies, 3 runs (4 atoms, 432 k-points, spin-polarised): from 6 s (bands at 288 k-points) to 30 s (bands at 320 k-points) on 16 vCPUs, summing to 45 s.", "BoltzTraP2, band interpolation and Boltzmann transport (4 atoms, 4 bands, 344 irreducible k-points): 8 s on 4 vCPUs (AMD EPYC).", "Together these used 14 vCPU-minutes."]}}